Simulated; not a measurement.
{"formula": "Ca4ZnO5", "space_group": "I4", "property": "piezoelectric response", "method": {"name": "r²SCAN, from the Berry phases and stresses of strained cells, the Born charges and the vibrations at Γ, at 0 K", "program": "dft", "known_error": "In our tests of r²SCAN on three crystals like wurtzite, d₃₃ was 2 to 20% from the measured one, and a soft crystal's coefficients, or those whose electrons' and atoms' parts largely cancel, can be much further off."}, "notes": ["The coefficients are the independent ones of one domain, in Voigt's notation, with x along a and y in the plane of a and b. e is for a held strain, and d for a free crystal.", "The remaining notes are on the crystal's structure and ground state.", "The gap in r²SCAN is typically 20 to 30% too narrow, by our tests."], "structure": {"cell": {"a": 7.385, "c": 4.776}, "sites": [["Ca", "8c", 0.1011, 0.2965, 0], ["Zn", "2a", 0, 0, 0.4659], ["O", "2a", 0, 0, 0.0358], ["O", "8c", 0.0942, 0.2891, 0.5036]], "relaxed_in": "r²SCAN", "starting_structure": "a calculated one from the Alexandria database"}, "values": {"largest_longitudinal_e_C_per_m2": 1.26, "largest_longitudinal_d_pC_per_N": 7.7, "largest_shear_d_pC_per_N": 6.8, "size_of_hydrostatic_d_pC_per_N": 4.8, "largest_longitudinal_g_mV_m_per_N": 54.7, "largest_thickness_coupling_k2_percent": 6.1, "largest_shear_thickness_coupling_k2_percent": 2.1, "largest_clamped_film_e31f_C_per_m2": 0.39, "largest_harvesting_figure_GPa": 1.1, "e_C_per_m2": {"e14": 0.05, "e15": -0.12, "e31": -0.03, "e33": -1.26}, "d_pC_per_N": {"d14": 0.6, "d15": -1.7, "d31": 1.5, "d33": -7.7}, "elastic_constants_GPa": {"C11": 218, "C12": 92.1, "C13": 62.9, "C33": 188, "C44": 73.7, "C66": 69.1, "C16": 12.9}}, "ground_state": {"method": "r²SCAN", "program": "dft", "energy_above_hull_meV_per_atom": 61, "magnetic_order": "none"}, "notes_on_the_results": {"notes": ["The longitudinal e is largest in size along c, at −1.26 C/m². Of that, +0.05 comes from the electrons with the atoms held, and −1.31 from the atoms' shifts, to which the vibration at 272 cm⁻¹ (74% O and 25% Ca, by kinetic energy) gives −1.24.", "A plate's most nearly longitudinal thickness vibration has a coupling k² of up to 6.1%, with the plate's normal along c. Along it, the static permittivity with the cell held is 14.8, and the stiffness against stretching is 188 GPa. A shear thickness vibration's k² is up to 2.1%, with the normal along (x, y, z) = (0.51, 0.24, 0.83). Its motion is along (x, y, z) = (0.70, 0.37, −0.61), with an e of 0.50 C/m² in size and a stiffness at zero field of 73.2 GPa. The static permittivity along that normal is 18.1.", "In a film that its substrate holds in the plane, the transverse coefficient e₃₁,f, which is the charge on its faces for a stretch in the plane, is up to 0.39 C/m² in size, with the film's normal along c. With that normal, e₃₁,f is +0.39 C/m² for any stretch in the plane. Of the +0.39, −0.07 comes from the electrons with the atoms held, and +0.46 from the atoms' shifts, which follow the vibration at 272 cm⁻¹ (74% O and 25% Ca, by kinetic energy). The harvesting figure e₃₁,f²/ε is up to 1.1 GPa, with the normal along c, where the film's relative permittivity is 15.8.", "In size, the largest longitudinal d is 7.7 pC/N, along c. The largest voltage coefficient g of a plate with electrodes on its faces, which is d over the free crystal's permittivity, both along its normal, is 54.7 mV m/N, along c. The largest shear coefficient of any cut is 6.8 pC/N in size, with the field along any direction 37° from c, and the shear in a plane that contains the field. The hydrostatic coefficient, which is the polarisation that an equal pressure on all sides gives, is 4.8 pC/N in size. For a field along the polar axis, in whichever sense gives the larger result, the least of the three principal strain coefficients is −1.5 pC/N."]}, "run_times": {"this_property": ["r²SCAN DFPT Γ-point phonons, permittivity and Born charges with their ground state (10 atoms, 81 k-points, further k-points of its own for the field's response): 53 s on 4 vCPUs (Intel Xeon Platinum 8488C).", "r²SCAN single point with Berry-phase polarisation, 5 runs (10 atoms, 6×6×6 k-mesh): 22 to 54 s each on 4 vCPUs (AMD EPYC), summing to 3.3 min.", "Together these used 17 vCPU-minutes."]}}